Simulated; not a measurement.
{"formula": "Tl3In3CrBr8", "space_group": "C2/m", "property": "refractive index and optical absorption", "method": {"name": "r²SCAN+U+rVV10 by independent particles, moved to HSE06's gap, without excitons, local fields, phonons or spin–orbit coupling", "program": "dft", "known_error": "We have no test on magnets, and in our tests on 54 other crystals with direct gaps over 1.2 eV, it missed the refractive index measured below the gap by 3% on average."}, "notes": ["In a magnet one shift for all transitions is crude, and those within an ion's own shell, which colour many such crystals, are missing. If p, d or f levels of Tl form a band edge, spin–orbit coupling mixes them, which can brighten a weak or forbidden transition, though not one that parity forbids, and can shrink the spread between polarisations.", "The onsets share the error of HSE06's gap. In our tests on 44 magnetic insulators of 3d metals, HSE06 missed the measured gap, mostly an edge of absorption, by 0.7 eV on average, and was usually too wide.", "The remaining notes are on the crystal's structure and ground state.", "In our tests on five chlorides and bromides, the gap in r²SCAN with a U was up to 1.5 eV too narrow.", "r²SCAN+U+rVV10 can choose the wrong magnetic order, or give one to a crystal that really has none.", "With a U, an order of the d orbitals can distort a crystal far more than it really does."], "caution": "The crystal's structure or ground state is in some doubt; see the notes after the results.", "structure": {"cell": {"a": 15.941, "b": 9.17, "c": 9.192, "beta": 125.2}, "sites": [["Tl", "2a", 0, 0, 0], ["Tl", "4f", 0.25, 0.25, 0.5], ["In", "2d", 0, 0.5, 0.5], ["In", "4e", 0.25, 0.25, 0], ["Cr", "2c", 0, 0, 0.5], ["Br", "4i", 0.2326, 0, 0.7351], ["Br", "4i", 0.2511, 0, 0.2493], ["Br", "8j", 0.0003, 0.2003, 0.6996]], "relaxed_in": "r²SCAN+U+rVV10 (U = 1 eV on Cr)", "starting_structure": "a calculated one from the Alexandria database"}, "values": {"refractive_index_at_long_wavelengths": 2.12, "electronic_permittivity": 4.49, "refractive_index_at_589_nm": 2.24, "refractive_index_at_589_nm_by_polarisation": {"nearly perpendicular to the bc plane": 2.21, "at 21° from c": 2.26, "at 20° from b": 2.26}, "birefringence_at_long_wavelengths": 0.048, "birefringence_at_589_nm": 0.052, "abbe_number": null, "onset_of_direct_absorption_at_1_per_μm_eV": 2.36, "onset_above_band_gap_eV": 0.23, "onset_of_direct_absorption_at_10_per_μm_eV": 3.56, "direct_absorption_at_589_nm_per_μm": 0, "efficiency_of_an_ideal_solar_cell_0.5_μm_thick_by_direct_absorption_percent": 7.9}, "ground_state": {"method": "r²SCAN+U+rVV10", "program": "dft", "energy_above_hull_meV_per_atom": 80, "magnetic_order": "antiferromagnetic", "kind_of_order_is_decided_in_this_method": false}, "notes_on_the_results": {"notes": ["Every transition is moved up by 0.88 eV, which makes the least direct gap 2.13 eV, as in HSE06. That is also its band gap.", "The transition across r²SCAN+U+rVV10's least direct gap is forbidden or nearly so: its Kane energy 2|p|²/m is under 0.01 eV. The first transition at that point whose mean Kane energy is 1 eV or more lies 0.90 eV higher.", "Some polarisation reaches 1 per μm at 2.33 eV, and each has done so by 2.69 eV. But they don't all reach it at once until 3.02 eV.", "Up to 9 eV, the mean ε₂, smoothed by 0.1 eV, has a peak of 8.5 at 5.8 eV.", "The mean index rises by 0.1149 from 656 to 486 nm, for an Abbe number of 10.8, which doesn't count, since the crystal absorbs at or near those wavelengths.", "Sunlight (AM1.5G) offers 12.0 mA/cm² above the band gap of 2.13 eV, of which a film 500 nm thick on a mirror, with no reflection at its front, absorbs 4.7. With only the radiative loss of a perfect absorber with that gap, a film's efficiency would be 7.9%.", "The remaining notes are on the crystal's structure and ground state.", "The crystal's relaxation began in space group R-3m with 15 atoms in the primitive cell, and didn't keep that symmetry.", "The magnetic order is undecided, since the lowest states are too close to rank with confidence. The spins lie 9.2 Å or more apart and hardly couple, so they would be paramagnetic at all but the lowest temperatures.", "The gap depends on the order: in r²SCAN+U+rVV10 and on the same k-points, another state, with a net moment of 4.0 μB per formula unit, has a gap that is 0.20 eV narrower."]}, "run_times": {"this_property": ["HSE06 single point with band energies (30 atoms, 4 k-points, bands at 4 k-points, spin-polarised): 2.5 min on 32 vCPUs (Intel Xeon).", "r²SCAN+U+rVV10 single point with independent-particle optics (30 atoms, 32 k-points, 343 bands, k·p interpolation between the k-points, spin-polarised): 6.7 min on 16 vCPUs (Intel Xeon).", "r²SCAN+U+rVV10 single point with independent-particle optics (30 atoms, 32 k-points, 1 k-point for the optics, 61 empty bands, spin-polarised): 4.4 min on 16 vCPUs (Intel Xeon).", "Together these used 4.3 vCPU-hours."]}}